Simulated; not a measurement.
{"material": "ScSi on ZnSe(001)", "family": "semiconductors under one contact", "design": {"semiconductor": "ZnSe", "face": "(001)", "contact": "ScSi"}, "name": "ScSi on ZnSe(001)", "semiconductor": "ZnSe", "semiconductor_face": "(001)", "contact": "ScSi", "contact_structure": "CrB type", "contact_space_group": "Cmcm", "spin": "none, so any magnetic order is left out", "terminating_element": null, "segregated_element": null, "method": "Periodic cells of alternating semiconductor and contact, each with two interfaces and its own orientation of the contact, which takes the strain. The learned potential PET-MAD chose each cell's endings and arrangement. Our DFT code then relaxed all but the semiconductor's middle in r²SCAN (PAW, 480 eV). A barrier joins r²SCAN's Fermi level to the bulk's HSE06 band edges through the electrostatic potential in that middle, with spin–orbit coupling in the valence edge. It and the interface energy are means of the cell's two interfaces. The interface energy is against the bulk semiconductor and the strained contact, whose strain energy is the learned potential's, at the chemical potentials given, which are in the middle of any range that is left free, and against the pure element for any added atoms. That with no reservoir has each cell at the potentials that favour it least, of those that the two crystals allow. A relaxation has settled once its forces are under 0.12 eV/Å and the next step promises under 0.03 eV, or once they are under 0.35 eV/Å and two steps have gained under 0.03 eV.", "check_against_measurements": {"summary": "The calculated electron barriers were compared with 84 published values, for cleanly laid metals and a few silicides on 16 semiconductors, and their difference between two semiconductors under one contact was 0.42 eV off (root mean square), or 0.38 eV without two partly finished cases. Diamond, SiC, GaN and ZnO were then set aside, as their barriers had been 0.6 to 1.2 eV off in separate checks of changing the contact, and on the other eleven it was 0.30 eV off, against 0.58 eV for predicting none, with barriers that were 0.16 eV too low on average, and nearly 0.4 eV on ZnS, ZnTe and CdTe. The difference between two contacts on one III–V crystal was worse than predicting none, and so was that between two nitrides or other such compounds on Si or Ge. On Ge, counting a later comparison, six of the seven contacts that were calculated under 0.35 eV measure 0.49 to 0.60. The ordered alloys, InAs, GaSb, AlSb, AlP, BP, BAs, BeTe, CdSe, the polar faces of CdS, compound contacts on any of these but Si and Ge, hole barriers, interface energies and the effect of changing the face are unchecked.", "properties": {"electron barrier": {"bar": "missed, with an error in a change of 0.42 eV, against a bar of 0.40 and 1.50 for predicting no change, once two partly finished cases are counted", "least_change_taken_as_resolved": "0.45 eV"}}, "failed": {"a barrier's change between two contacts on one III–V crystal": "an error in a change of 0.22 eV, against a bar of 0.40 and 0.17 for predicting no change", "a barrier's change between two nitrides or other such compounds on Si or Ge": "an error in a change of 0.36 eV, against a bar of 0.40 and 0.26 for predicting no change"}}, "notes": ["every interface is clean and at 0 K; the search lets the outer 3 to 4 Å of each crystal mix, which for a reactive metal can take up most or all of the contact, as that may be only 11 Å thick", "the search is short and can miss the lowest arrangement, and the barriers have no image lowering or band bending", "the k-mesh is shifted to leave out the zone's centre, so states at a band's very edge aren't sampled; a negative barrier means that the Fermi level lies in the band, and its size is rough", "VASP supplied the band edges' small steps from the k-mesh to the true extrema, and the spin–orbit shift"], "caution": "Some of these results are doubtful; see the notes after them.", "electron_barrier_eV": 0.7, "hole_barrier_eV": 1.59, "hse06_band_gap_eV": 2.29, "interface_energy_J_per_m2": -0.48, "interface_energy_with_no_reservoir_J_per_m2": 0.84, "values_are": "means over the cells", "cells_without_a_result": 0, "barrier_standard_error_eV": 0.25, "barrier_standard_error_is": "from these cells' scatter", "chemical_potentials_against_the_elements_eV": {"Zn": -0.85, "Se": -0.85, "Sc": -0.89, "Si": -0.89}, "cells": [{"contact_face": "(110)", "contact_strains_percent": [0.8, -2.2], "area_angstrom2": 96.3, "formula": "Sc41Se57Si30Zn48", "electron_barrier_eV": 0.64, "hole_barrier_eV": 1.65, "interface_energy_J_per_m2": -0.46, "k_mesh": [4, 4, 1], "largest_force_eV_per_angstrom": 0.108, "relaxation_settled": true, "thickest_mixed_layer_angstrom": 1.8, "contact_atoms": 71, "contact_atoms_over_3.6_angstrom_from_the_semiconductors": 50, "structure_from_the_learned_potential": {"lattice_angstrom": [[4.007, 8.015, 0.0], [-8.015, 8.015, 0.0], [0.692, -0.258, 38.58]], "species": ["Si", "Si", "Si", "Si", "Si", "Si", "Si", "Si", "Si", "Si", "Sc", "Sc", "Sc", "Sc", "Sc", "Sc", "Sc", "Sc", "Sc", "Sc", "Se", "Se", "Zn", "Se", "Se", "Se", "Se", "Se", "Sc", "Zn", "Zn", "Zn", "Zn", "Zn", "Se", "Se", "Se", "Se", "Se", "Se", "Zn", "Zn", "Zn", "Zn", "Zn", "Zn", "Se", "Se", "Se", "Se", "Se", "Se", "Zn", "Zn", "Zn", "Zn", "Zn", "Zn", "Se", "Se", "Se", "Se", "Se", "Se", "Zn", "Zn", "Zn", "Zn", "Zn", "Zn", "Se", "Se", "Se", "Se", "Se", "Se", "Zn", "Zn", "Zn", "Zn", "Zn", "Zn", "Se", "Se", "Se", "Se", "Se", "Se", "Zn", "Zn", "Zn", "Zn", "Zn", "Zn", "Se", "Se", "Se", "Se", "Se", "Se", "Zn", "Zn", "Zn", "Zn", "Zn", "Zn", "Se", "Se", "Se", "Se", "Se", "Se", "Zn", "Zn", "Zn", "Zn", "Zn", "Zn", "Se", "Se", "Se", "Se", "Se", "Se", "Se", "Se", "Sc", "Sc", "Sc", "Sc", "Sc", "Sc", "Sc", "Sc", "Sc", "Sc", "Si", "Si", "Si", "Si", "Si", "Si", "Si", "Si", "Si", "Si", "Sc", "Sc", "Sc", "Sc", "Sc", "Sc", "Sc", "Sc", "Sc", "Sc", "Si", "Si", "Si", "Si", "Si", "Si", "Si", "Si", "Si", "Si", "Sc", "Sc", "Sc", "Sc", "Sc", "Sc", "Sc", "Sc", "Sc", "Sc"], "cartesian_positions_angstrom": [[2.708, 9.086, -15.951], [-0.507, 7.497, -15.942], [-3.738, 5.872, -15.884], [-6.099, 10.702, -15.846], [-2.882, 12.263, -15.775], [-5.992, 6.435, -15.309], [-5.187, 12.834, -15.312], [-2.748, 7.999, -15.297], [-0.391, 3.18, -15.3], [0.46, 9.6, -15.26], [1.695, 7.086, -14.417], [-1.524, 5.476, -14.385], [-7.129, 8.697, -14.37], [-0.611, 11.919, -14.154], [-3.967, 10.32, -14.102], [-3.533, 13.549, -13.238], [1.152, 3.961, -13.25], [-4.245, 7.071, -13.24], [-1.026, 8.576, -13.195], [-1.84, 2.154, -13.172], [3.347, 7.744, -12.403], [0.148, 6.302, -12.342], [-2.803, 4.784, -12.023], [-1.397, 13.255, -11.84], [-3.218, 8.963, -11.788], [-4.774, 11.762, -11.738], [0.172, 10.2, -11.374], [-0.082, 2.791, -11.188], [2.271, 6.02, -10.51], [-2.25, 5.962, -10.027], [-2.99, 13.946, -9.877], [-1.92, 9.932, -9.864], [-6.244, 10.199, -9.719], [-1.972, 2.127, -9.701], [-5.964, 8.045, -8.69], [2.054, 7.982, -8.624], [-2.059, 11.947, -8.525], [-1.94, 7.914, -8.527], [1.982, 4.214, -8.443], [-2.041, 4.076, -8.324], [-7.929, 8.026, -7.157], [-4.01, 8.021, -7.151], [0.066, 7.994, -7.104], [-4.004, 11.998, -7.047], [-0.089, 12.007, -7.035], [-0.009, 4.028, -6.992], [0.01, 1.977, -5.681], [0.009, 6.04, -5.642], [-0.003, 9.986, -5.675], [-4.031, 6.035, -5.693], [-4.016, 9.988, -5.679], [-3.989, 14.05, -5.701], [-6.011, 6.011, -4.25], [-6.011, 10.018, -4.25], [2.004, 6.011, -4.25], [-2.004, 2.004, -4.25], [-2.004, 6.011, -4.25], [-2.004, 10.018, -4.25], [-6.011, 8.014, -2.834], [-6.011, 12.022, -2.834], [2.004, 8.014, -2.834], [-2.004, 4.007, -2.834], [-2.004, 8.014, -2.834], [-2.004, 12.022, -2.834], [-4.007, 4.007, -1.417], [-4.007, 8.014, -1.417], [-4.007, 12.022, -1.417], [-8.014, 8.014, -1.417], [0.0, 4.007, -1.417], [0.0, 8.014, -1.417], [-4.007, 6.011, 0.0], [-4.007, 10.018, 0.0], [-4.007, 14.025, 0.0], [0.0, 2.004, 0.0], [0.0, 6.011, 0.0], [0.0, 10.018, 0.0], [-2.004, 2.004, 1.417], [-2.004, 6.011, 1.417], [-2.004, 10.018, 1.417], [-6.011, 6.011, 1.417], [-6.011, 10.018, 1.417], [2.004, 6.011, 1.417], [-2.004, 4.007, 2.834], [-2.004, 8.014, 2.834], [-2.004, 12.022, 2.834], [-6.011, 8.014, 2.834], [-6.011, 12.022, 2.834], [2.004, 8.014, 2.834], [-8.014, 8.014, 4.25], [0.0, 4.007, 4.25], [0.0, 8.014, 4.25], [-4.007, 4.007, 4.25], [-4.007, 8.014, 4.25], [-4.007, 12.022, 4.25], [-0.011, 2.024, 5.692], [-0.059, 5.985, 5.71], [-0.047, 10.03, 5.697], [-3.975, 5.989, 5.673], [-3.899, 10.016, 5.632], [-4.035, 14.037, 5.681], [-5.913, 10.039, 6.929], [-5.991, 6.075, 7.018], [-2.056, 2.088, 7.068], [1.954, 5.98, 7.078], [-2.032, 5.961, 7.188], [-2.003, 9.896, 7.212], [1.81, 8.071, 8.414], [-5.849, 8.12, 8.388], [-2.021, 12.098, 8.456], [-5.865, 11.936, 8.479], [-2.167, 7.88, 8.632], [-2.014, 3.93, 8.778], [3.987, 8.004, 9.232], [-3.916, 12.426, 9.954], [0.186, 3.758, 9.909], [-0.184, 11.951, 10.015], [-0.12, 7.818, 10.038], [-4.211, 8.233, 10.564], [-0.982, 9.916, 11.086], [-3.613, 14.648, 11.077], [0.851, 5.706, 11.101], [0.66, 2.196, 12.199], [-4.712, 5.186, 12.302], [-4.048, 11.592, 12.312], [-1.746, 6.906, 12.504], [1.617, 8.536, 12.509], [-6.015, 7.677, 12.936], [-2.832, 9.268, 13.01], [2.714, 6.114, 13.049], [-0.418, 4.59, 13.148], [0.324, 10.818, 13.199], [-5.68, 10.873, 14.236], [-2.419, 12.461, 14.257], [-0.784, 1.305, 14.322], [-3.26, 6.027, 14.373], [-0.036, 7.672, 14.393], [-3.56, 14.789, 15.123], [-4.397, 8.373, 15.135], [-1.981, 3.568, 15.21], [1.238, 5.171, 15.2], [-1.226, 9.954, 15.219], [-6.616, 8.864, 15.851], [-3.468, 10.472, 15.857], [2.212, 7.26, 15.894], [-0.248, 12.038, 15.908], [-1.024, 5.648, 15.929], [0.234, 3.156, 16.883], [-2.212, 7.962, 16.907], [-4.573, 12.785, 16.859], [1.016, 9.563, 16.898], [-5.394, 6.364, 16.866], [-2.56, 4.672, 17.965], [-4.947, 9.487, 17.943], [0.674, 6.289, 17.954], [-1.769, 11.08, 17.959], [3.889, 7.892, 17.934], [-3.707, 6.976, 18.988], [-6.086, 11.798, 18.967], [-0.503, 8.582, 18.985], [-2.893, 13.396, 18.97], [-1.29, 2.177, 18.97], [-5.955, 7.506, 19.572], [-0.346, 4.293, 19.565], [-2.76, 9.103, 19.598], [2.863, 5.904, 19.563], [0.44, 10.698, 19.584], [0.927, 1.798, 20.602], [-1.518, 6.589, 20.613], [-3.891, 11.41, 20.634], [1.705, 8.202, 20.587], [-4.73, 4.982, 20.627], [-1.886, 3.325, 21.647], [-4.272, 8.152, 21.685], [1.33, 4.924, 21.644], [-1.064, 9.749, 21.707], [-3.467, 14.546, 21.639]]}, "structure_relaxed_in_r2scan": {"lattice_angstrom": [[4.007, 8.015, 0.0], [-8.015, 8.015, 0.0], [0.688, -0.272, 38.575]], "species": ["Si", "Si", "Si", "Si", "Si", "Si", "Si", "Si", "Si", "Si", "Sc", "Sc", "Sc", "Sc", "Sc", "Sc", "Sc", "Sc", "Sc", "Sc", "Se", "Se", "Zn", "Se", "Se", "Se", "Se", "Se", "Sc", "Zn", "Zn", "Zn", "Zn", "Zn", "Se", "Se", "Se", "Se", "Se", "Se", "Zn", "Zn", "Zn", "Zn", "Zn", "Zn", "Se", "Se", "Se", "Se", "Se", "Se", "Zn", "Zn", "Zn", "Zn", "Zn", "Zn", "Se", "Se", "Se", "Se", "Se", "Se", "Zn", "Zn", "Zn", "Zn", "Zn", "Zn", "Se", "Se", "Se", "Se", "Se", "Se", "Zn", "Zn", "Zn", "Zn", "Zn", "Zn", "Se", "Se", "Se", "Se", "Se", "Se", "Zn", "Zn", "Zn", "Zn", "Zn", "Zn", "Se", "Se", "Se", "Se", "Se", "Se", "Zn", "Zn", "Zn", "Zn", "Zn", "Zn", "Se", "Se", "Se", "Se", "Se", "Se", "Zn", "Zn", "Zn", "Zn", "Zn", "Zn", "Se", "Se", "Se", "Se", "Se", "Se", "Se", "Se", "Sc", "Sc", "Sc", "Sc", "Sc", "Sc", "Sc", "Sc", "Sc", "Sc", "Si", "Si", "Si", "Si", "Si", "Si", "Si", "Si", "Si", "Si", "Sc", "Sc", "Sc", "Sc", "Sc", "Sc", "Sc", "Sc", "Sc", "Sc", "Si", "Si", "Si", "Si", "Si", "Si", "Si", "Si", "Si", "Si", "Sc", "Sc", "Sc", "Sc", "Sc", "Sc", "Sc", "Sc", "Sc", "Sc"], "cartesian_positions_angstrom": [[2.72, 9.083, -15.946], [-0.494, 7.486, -15.932], [-3.737, 5.878, -15.892], [-6.096, 10.706, -15.823], [-2.876, 12.278, -15.772], [-5.98, 6.456, -15.279], [-5.178, 12.855, -15.294], [-2.748, 8.009, -15.278], [-0.389, 3.192, -15.295], [0.471, 9.613, -15.242], [1.707, 7.121, -14.38], [-1.538, 5.486, -14.395], [-7.149, 8.71, -14.35], [-0.618, 11.955, -14.164], [-3.942, 10.353, -14.096], [-3.526, 13.57, -13.226], [1.143, 3.981, -13.255], [-4.191, 7.032, -13.21], [-1.027, 8.549, -13.214], [-1.849, 2.185, -13.165], [3.364, 7.767, -12.359], [0.136, 6.29, -12.335], [-2.815, 4.767, -12.016], [-1.394, 13.219, -11.834], [-3.23, 9.01, -11.812], [-4.769, 11.769, -11.763], [0.163, 10.186, -11.37], [-0.04, 2.805, -11.183], [2.253, 6.032, -10.511], [-2.319, 5.954, -10.025], [-3.065, 13.903, -9.948], [-1.922, 9.939, -9.873], [-6.278, 10.17, -9.664], [-1.969, 2.136, -9.733], [-5.961, 8.008, -8.683], [2.056, 7.993, -8.614], [-2.06, 11.96, -8.527], [-1.943, 7.915, -8.524], [1.988, 4.203, -8.424], [-2.033, 4.071, -8.314], [-7.925, 8.013, -7.169], [-4.008, 8.021, -7.153], [0.061, 7.997, -7.116], [-3.994, 11.994, -7.049], [-0.088, 12.005, -7.044], [-0.006, 4.028, -6.989], [0.014, 1.97, -5.674], [0.011, 6.046, -5.632], [-0.004, 9.984, -5.664], [-4.028, 6.033, -5.678], [-4.015, 9.987, -5.666], [-3.993, 14.047, -5.687], [-6.011, 6.011, -4.25], [-6.011, 10.018, -4.25], [2.004, 6.011, -4.25], [-2.004, 2.004, -4.25], [-2.004, 6.011, -4.25], [-2.004, 10.018, -4.25], [-6.011, 8.014, -2.834], [-6.011, 12.022, -2.834], [2.004, 8.014, -2.834], [-2.004, 4.007, -2.834], [-2.004, 8.014, -2.834], [-2.004, 12.022, -2.834], [-4.007, 4.007, -1.417], [-4.007, 8.014, -1.417], [-4.007, 12.022, -1.417], [-8.014, 8.014, -1.417], [0.0, 4.007, -1.417], [0.0, 8.014, -1.417], [-4.007, 6.011, 0.0], [-4.007, 10.018, 0.0], [-4.007, 14.025, 0.0], [0.0, 2.004, 0.0], [0.0, 6.011, 0.0], [0.0, 10.018, 0.0], [-2.004, 2.004, 1.417], [-2.004, 6.011, 1.417], [-2.004, 10.018, 1.417], [-6.011, 6.011, 1.417], [-6.011, 10.018, 1.417], [2.004, 6.011, 1.417], [-2.004, 4.007, 2.834], [-2.004, 8.014, 2.834], [-2.004, 12.022, 2.834], [-6.011, 8.014, 2.834], [-6.011, 12.022, 2.834], [2.004, 8.014, 2.834], [-8.014, 8.014, 4.25], [0.0, 4.007, 4.25], [0.0, 8.014, 4.25], [-4.007, 4.007, 4.25], [-4.007, 8.014, 4.25], [-4.007, 12.022, 4.25], [-0.02, 2.025, 5.679], [-0.06, 5.985, 5.695], [-0.045, 10.03, 5.685], [-3.975, 5.988, 5.658], [-3.895, 10.016, 5.614], [-4.038, 14.035, 5.666], [-5.915, 10.027, 6.916], [-5.994, 6.082, 7.018], [-2.059, 2.092, 7.077], [1.952, 5.98, 7.077], [-2.036, 5.958, 7.195], [-2.002, 9.89, 7.22], [1.804, 8.067, 8.401], [-5.847, 8.119, 8.375], [-2.036, 12.097, 8.438], [-5.859, 11.932, 8.444], [-2.176, 7.88, 8.622], [-2.02, 3.93, 8.778], [3.984, 8.022, 9.24], [-3.927, 12.444, 9.965], [0.2, 3.767, 9.901], [-0.212, 11.937, 10.024], [-0.134, 7.804, 10.042], [-4.207, 8.24, 10.571], [-0.981, 9.9, 11.073], [-3.598, 14.656, 11.064], [0.854, 5.718, 11.074], [0.663, 2.21, 12.202], [-4.71, 5.181, 12.292], [-4.045, 11.59, 12.31], [-1.743, 6.902, 12.5], [1.62, 8.548, 12.496], [-6.022, 7.692, 12.953], [-2.827, 9.269, 13.028], [2.718, 6.122, 13.054], [-0.418, 4.605, 13.17], [0.326, 10.819, 13.221], [-5.67, 10.869, 14.244], [-2.414, 12.441, 14.262], [-0.784, 1.291, 14.314], [-3.255, 6.021, 14.362], [-0.024, 7.665, 14.389], [-3.555, 14.776, 15.122], [-4.391, 8.368, 15.143], [-1.974, 3.558, 15.221], [1.243, 5.161, 15.21], [-1.224, 9.941, 15.227], [-6.622, 8.877, 15.856], [-3.472, 10.49, 15.86], [2.212, 7.272, 15.893], [-0.246, 12.051, 15.906], [-1.033, 5.665, 15.931], [0.23, 3.182, 16.895], [-2.221, 7.981, 16.916], [-4.58, 12.807, 16.874], [1.011, 9.585, 16.903], [-5.403, 6.384, 16.88], [-2.556, 4.668, 17.967], [-4.942, 9.487, 17.941], [0.682, 6.284, 17.951], [-1.766, 11.076, 17.954], [3.892, 7.885, 17.936], [-3.708, 6.974, 18.978], [-6.083, 11.794, 18.968], [-0.501, 8.575, 18.975], [-2.894, 13.39, 18.968], [-1.288, 2.173, 18.961], [-5.958, 7.521, 19.588], [-0.351, 4.308, 19.581], [-2.764, 9.118, 19.608], [2.859, 5.922, 19.58], [0.433, 10.709, 19.596], [0.921, 1.817, 20.61], [-1.524, 6.612, 20.616], [-3.899, 11.431, 20.649], [1.694, 8.222, 20.592], [-4.739, 4.996, 20.62], [-1.881, 3.303, 21.647], [-4.26, 8.13, 21.683], [1.347, 4.904, 21.642], [-1.06, 9.722, 21.707], [-3.451, 14.526, 21.64]]}}, {"contact_face": "(110)", "contact_strains_percent": [6.3, 3.1], "area_angstrom2": 64.2, "formula": "Sc25Se38Si18Zn31", "electron_barrier_eV": 1.16, "hole_barrier_eV": 1.13, "interface_energy_J_per_m2": -0.76, "rough_electron_barriers_at_the_semiconductors_upper_and_lower_faces_from_the_field_in_its_middle_eV": [1.02, 1.31], "k_mesh": [6, 2, 1], "largest_force_eV_per_angstrom": 0.053, "relaxation_settled": true, "thickest_mixed_layer_angstrom": 1.9, "contact_atoms": 43, "contact_atoms_over_3.6_angstrom_from_the_semiconductors": 29, "structure_from_the_learned_potential": {"lattice_angstrom": [[4.007, 4.007, 0.0], [-8.015, 8.015, 0.0], [-1.812, 4.528, 38.24]], "species": ["Si", "Si", "Si", "Si", "Si", "Si", "Sc", "Sc", "Sc", "Sc", "Sc", "Sc", "Se", "Se", "Se", "Se", "Se", "Zn", "Zn", "Zn", "Se", "Se", "Se", "Se", "Zn", "Zn", "Zn", "Zn", "Se", "Se", "Se", "Se", "Zn", "Zn", "Zn", "Zn", "Se", "Se", "Se", "Se", "Zn", "Zn", "Zn", "Zn", "Se", "Se", "Se", "Se", "Zn", "Zn", "Zn", "Zn", "Se", "Se", "Se", "Se", "Zn", "Zn", "Zn", "Zn", "Se", "Se", "Se", "Se", "Zn", "Zn", "Zn", "Zn", "Se", "Se", "Se", "Se", "Zn", "Zn", "Zn", "Sc", "Zn", "Se", "Se", "Se", "Se", "Se", "Sc", "Sc", "Sc", "Sc", "Sc", "Sc", "Si", "Si", "Si", "Si", "Si", "Si", "Sc", "Sc", "Sc", "Sc", "Sc", "Sc", "Si", "Si", "Si", "Si", "Si", "Si", "Sc", "Sc", "Sc", "Sc", "Sc", "Sc"], "cartesian_positions_angstrom": [[-2.083, 9.879, -15.704], [0.624, 7.152, -15.636], [3.261, 4.554, -15.587], [-4.462, 10.131, -15.065], [-1.815, 7.505, -15.068], [0.841, 4.735, -15.046], [-3.746, 5.54, -14.187], [-6.354, 8.19, -14.131], [-1.162, 2.82, -13.87], [-0.436, 6.228, -13.097], [-3.075, 8.922, -13.06], [2.443, 3.508, -12.955], [-2.274, 4.619, -12.246], [-5.0, 6.824, -12.246], [0.644, 1.713, -12.175], [1.364, 5.38, -11.552], [-4.107, 10.29, -11.09], [1.867, 1.948, -9.875], [-6.04, 6.116, -9.755], [1.862, 6.006, -9.294], [-1.912, 7.961, -8.777], [-1.98, 4.168, -8.559], [-6.004, 8.079, -8.408], [1.923, 3.86, -8.31], [-3.79, 8.018, -7.197], [-0.016, 8.074, -7.196], [-4.01, 11.964, -6.984], [-0.167, 4.016, -6.973], [-0.014, 1.976, -5.635], [-0.01, 6.073, -5.675], [-3.999, 6.043, -5.714], [-3.986, 9.948, -5.658], [-6.011, 6.011, -4.25], [2.004, 2.004, -4.25], [-2.004, 2.004, -4.25], [-2.004, 6.011, -4.25], [-6.011, 8.014, -2.834], [2.004, 4.007, -2.834], [-2.004, 4.007, -2.834], [-2.004, 8.014, -2.834], [0.0, 8.014, -1.417], [-4.007, 8.014, -1.417], [4.007, 4.007, -1.417], [0.0, 4.007, -1.417], [-4.007, 6.011, 0.0], [-4.007, 10.018, 0.0], [0.0, 2.004, 0.0], [0.0, 6.011, 0.0], [-2.004, 2.004, 1.417], [-2.004, 6.011, 1.417], [-2.004, 10.018, 1.417], [2.004, 2.004, 1.417], [-2.004, 4.007, 2.834], [-2.004, 8.014, 2.834], [-6.011, 8.014, 2.834], [2.004, 4.007, 2.834], [4.007, 4.007, 4.25], [0.0, 4.007, 4.25], [0.0, 8.014, 4.25], [-4.007, 8.014, 4.25], [-0.026, 2.017, 5.722], [0.094, 5.987, 5.698], [-3.99, 5.995, 5.66], [-4.122, 10.039, 5.632], [-6.092, 6.029, 6.907], [-1.923, 5.819, 7.039], [1.95, 2.117, 7.142], [2.034, 6.015, 7.253], [-2.138, 7.97, 8.2], [-6.05, 8.02, 8.389], [-1.808, 4.003, 8.628], [2.176, 3.982, 8.77], [-4.037, 7.368, 9.612], [-5.148, 5.233, 9.997], [-3.708, 11.587, 10.039], [-2.539, 4.981, 10.88], [1.532, 4.058, 11.161], [-3.56, 9.395, 11.2], [-0.648, 6.844, 11.349], [-6.956, 8.712, 12.528], [-1.43, 3.424, 12.694], [-4.089, 6.114, 12.823], [-4.849, 10.751, 13.265], [-2.123, 8.116, 13.301], [0.501, 5.471, 13.384], [-5.541, 7.491, 14.532], [-0.117, 2.068, 14.538], [-2.77, 4.748, 14.657], [-3.416, 9.535, 15.34], [1.954, 4.173, 15.365], [-0.749, 6.863, 15.401], [-5.798, 9.812, 16.017], [-3.131, 7.172, 16.054], [-0.415, 4.456, 16.062], [-2.387, 2.502, 16.991], [-5.088, 5.21, 16.989], [-7.739, 7.86, 16.986], [-1.705, 5.893, 18.055], [-4.373, 8.58, 18.054], [0.999, 3.219, 18.066], [-3.652, 3.945, 19.016], [-6.314, 6.617, 19.027], [-0.961, 1.281, 19.026], [0.633, 5.563, 19.588], [-2.043, 8.22, 19.593], [-4.696, 10.902, 19.6], [-1.332, 3.637, 20.553], [-3.982, 6.259, 20.558], [-6.63, 8.948, 20.554], [-0.628, 6.971, 21.634], [-3.276, 9.633, 21.629], [2.048, 4.313, 21.61]]}, "structure_relaxed_in_r2scan": {"lattice_angstrom": [[4.007, 4.007, 0.0], [-8.015, 8.015, 0.0], [-1.755, 4.584, 38.301]], "species": ["Si", "Si", "Si", "Si", "Si", "Si", "Sc", "Sc", "Sc", "Sc", "Sc", "Sc", "Se", "Se", "Se", "Se", "Se", "Zn", "Zn", "Zn", "Se", "Se", "Se", "Se", "Zn", "Zn", "Zn", "Zn", "Se", "Se", "Se", "Se", "Zn", "Zn", "Zn", "Zn", "Se", "Se", "Se", "Se", "Zn", "Zn", "Zn", "Zn", "Se", "Se", "Se", "Se", "Zn", "Zn", "Zn", "Zn", "Se", "Se", "Se", "Se", "Zn", "Zn", "Zn", "Zn", "Se", "Se", "Se", "Se", "Zn", "Zn", "Zn", "Zn", "Se", "Se", "Se", "Se", "Zn", "Zn", "Zn", "Sc", "Zn", "Se", "Se", "Se", "Se", "Se", "Sc", "Sc", "Sc", "Sc", "Sc", "Sc", "Si", "Si", "Si", "Si", "Si", "Si", "Sc", "Sc", "Sc", "Sc", "Sc", "Sc", "Si", "Si", "Si", "Si", "Si", "Si", "Sc", "Sc", "Sc", "Sc", "Sc", "Sc"], "cartesian_positions_angstrom": [[-2.07, 9.878, -15.7], [0.626, 7.159, -15.651], [3.28, 4.559, -15.601], [-4.476, 10.12, -15.076], [-1.804, 7.481, -15.073], [0.82, 4.706, -15.061], [-3.747, 5.507, -14.154], [-6.382, 8.171, -14.103], [-1.176, 2.803, -13.866], [-0.404, 6.19, -13.134], [-3.085, 8.899, -13.066], [2.387, 3.526, -12.984], [-2.243, 4.639, -12.23], [-4.985, 6.827, -12.222], [0.648, 1.713, -12.174], [1.38, 5.396, -11.539], [-4.107, 10.312, -11.117], [1.874, 1.964, -9.893], [-6.075, 6.122, -9.751], [1.868, 6.012, -9.28], [-1.916, 7.968, -8.763], [-1.975, 4.183, -8.547], [-6.001, 8.091, -8.41], [1.924, 3.862, -8.297], [-3.788, 8.024, -7.191], [-0.014, 8.077, -7.196], [-4.004, 11.97, -6.985], [-0.173, 4.018, -6.962], [-0.014, 1.977, -5.627], [-0.009, 6.08, -5.666], [-3.998, 6.045, -5.706], [-3.986, 9.956, -5.652], [-6.011, 6.011, -4.25], [2.004, 2.004, -4.25], [-2.004, 2.004, -4.25], [-2.004, 6.011, -4.25], [-6.011, 8.014, -2.834], [2.004, 4.007, -2.834], [-2.004, 4.007, -2.834], [-2.004, 8.014, -2.834], [0.0, 8.014, -1.417], [-4.007, 8.014, -1.417], [4.007, 4.007, -1.417], [0.0, 4.007, -1.417], [-4.007, 6.011, 0.0], [-4.007, 10.018, 0.0], [0.0, 2.004, 0.0], [0.0, 6.011, 0.0], [-2.004, 2.004, 1.417], [-2.004, 6.011, 1.417], [-2.004, 10.018, 1.417], [2.004, 2.004, 1.417], [-2.004, 4.007, 2.834], [-2.004, 8.014, 2.834], [-6.011, 8.014, 2.834], [2.004, 4.007, 2.834], [4.007, 4.007, 4.25], [0.0, 4.007, 4.25], [0.0, 8.014, 4.25], [-4.007, 8.014, 4.25], [-0.04, 2.016, 5.712], [0.092, 5.987, 5.688], [-3.991, 5.995, 5.648], [-4.127, 10.039, 5.623], [-6.095, 6.026, 6.902], [-1.926, 5.824, 7.032], [1.938, 2.107, 7.128], [2.022, 6.021, 7.253], [-2.145, 7.969, 8.191], [-6.073, 8.012, 8.387], [-1.821, 4.012, 8.613], [2.13, 3.978, 8.753], [-4.049, 7.373, 9.577], [-5.187, 5.234, 10.008], [-3.765, 11.554, 10.002], [-2.552, 4.966, 10.882], [1.51, 4.063, 11.134], [-3.55, 9.386, 11.193], [-0.643, 6.825, 11.315], [-6.93, 8.706, 12.545], [-1.425, 3.425, 12.672], [-4.076, 6.106, 12.797], [-4.849, 10.754, 13.286], [-2.119, 8.09, 13.303], [0.5, 5.464, 13.389], [-5.517, 7.483, 14.529], [-0.104, 2.08, 14.526], [-2.763, 4.757, 14.634], [-3.402, 9.522, 15.333], [1.958, 4.178, 15.364], [-0.745, 6.855, 15.391], [-5.816, 9.789, 16.02], [-3.146, 7.134, 16.054], [-0.435, 4.432, 16.06], [-2.397, 2.495, 17.02], [-5.093, 5.182, 17.019], [-7.75, 7.84, 17.01], [-1.678, 5.908, 18.047], [-4.347, 8.589, 18.039], [1.016, 3.24, 18.052], [-3.616, 3.972, 19.045], [-6.276, 6.644, 19.041], [-0.934, 1.309, 19.048], [0.635, 5.548, 19.614], [-2.047, 8.209, 19.619], [-4.702, 10.888, 19.615], [-1.314, 3.64, 20.616], [-3.974, 6.261, 20.618], [-6.618, 8.957, 20.605], [-0.573, 7.021, 21.661], [-3.218, 9.694, 21.644], [2.115, 4.351, 21.638]]}}, {"contact_face": "(021)", "contact_strains_percent": [0.4, -2.3], "area_angstrom2": 96.3, "formula": "Sc40Se54Si32Zn48", "electron_barrier_eV": 0.31, "hole_barrier_eV": 1.99, "interface_energy_J_per_m2": -0.23, "k_mesh": [4, 2, 1], "largest_force_eV_per_angstrom": 0.086, "relaxation_settled": true, "thickest_mixed_layer_angstrom": 0.0, "contact_atoms": 72, "contact_atoms_over_3.6_angstrom_from_the_semiconductors": 56, "structure_from_the_learned_potential": {"lattice_angstrom": [[8.015, 0.0, 0.0], [0.0, 12.022, 0.0], [1.996, -5.58, 38.469]], "species": ["Sc", "Sc", "Sc", "Sc", "Sc", "Sc", "Sc", "Sc", "Si", "Si", "Si", "Si", "Si", "Si", "Si", "Si", "Sc", "Sc", "Sc", "Sc", "Sc", "Sc", "Sc", "Sc", "Se", "Se", "Se", "Se", "Se", "Se", "Zn", "Zn", "Zn", "Zn", "Zn", "Zn", "Se", "Se", "Se", "Se", "Se", "Se", "Zn", "Zn", "Zn", "Zn", "Zn", "Zn", "Se", "Se", "Se", "Se", "Se", "Se", "Zn", "Zn", "Zn", "Zn", "Zn", "Zn", "Se", "Se", "Se", "Se", "Se", "Se", "Zn", "Zn", "Zn", "Zn", "Zn", "Zn", "Se", "Se", "Se", "Se", "Se", "Se", "Zn", "Zn", "Zn", "Zn", "Zn", "Zn", "Se", "Se", "Se", "Se", "Se", "Se", "Zn", "Zn", "Zn", "Zn", "Zn", "Zn", "Se", "Se", "Se", "Se", "Se", "Se", "Zn", "Zn", "Zn", "Zn", "Zn", "Zn", "Se", "Se", "Se", "Se", "Se", "Se", "Zn", "Zn", "Zn", "Zn", "Zn", "Zn", "Se", "Se", "Se", "Se", "Se", "Se", "Sc", "Sc", "Sc", "Sc", "Sc", "Sc", "Sc", "Sc", "Si", "Si", "Si", "Si", "Si", "Si", "Si", "Si", "Sc", "Sc", "Sc", "Sc", "Sc", "Sc", "Sc", "Sc", "Si", "Si", "Si", "Si", "Si", "Si", "Si", "Si", "Sc", "Sc", "Sc", "Sc", "Sc", "Sc", "Sc", "Sc", "Si", "Si", "Si", "Si", "Si", "Si", "Si", "Si"], "cartesian_positions_angstrom": [[2.004, 7.56, -16.372], [6.011, 7.56, -16.372], [8.014, 1.543, -16.309], [4.007, 1.543, -16.309], [8.014, 10.292, -16.185], [4.007, 10.292, -16.185], [2.003, 4.266, -16.172], [6.01, 4.266, -16.172], [4.006, 5.824, -15.123], [8.013, 5.824, -15.123], [2.002, 11.791, -14.994], [6.009, 11.791, -14.994], [4.007, 8.113, -14.474], [8.015, 8.113, -14.474], [2.004, 2.126, -14.425], [6.011, 2.126, -14.425], [6.012, 9.616, -13.369], [2.005, 9.616, -13.369], [8.015, 3.67, -13.35], [4.007, 3.67, -13.35], [6.008, 6.38, -13.295], [2.001, 6.38, -13.295], [4.006, 0.363, -13.242], [8.013, 0.364, -13.242], [4.007, 10.243, -11.511], [0.0, 10.243, -11.511], [4.008, 5.781, -11.454], [0.0, 5.781, -11.454], [4.016, 2.049, -11.218], [0.009, 2.049, -11.218], [2.002, 10.08, -9.931], [6.009, 10.08, -9.931], [2.002, 5.936, -9.891], [6.009, 5.935, -9.891], [2.013, 2.015, -9.85], [6.02, 2.015, -9.85], [2.003, 8.02, -8.624], [6.01, 8.019, -8.624], [2.006, 12.018, -8.485], [6.013, 12.018, -8.485], [6.014, 4.005, -8.449], [2.006, 4.005, -8.449], [4.007, 8.021, -7.136], [8.014, 8.021, -7.136], [4.01, 12.004, -7.059], [0.002, 12.004, -7.059], [4.01, 4.023, -7.035], [0.003, 4.023, -7.035], [4.007, 1.997, -5.674], [4.007, 6.046, -5.686], [4.007, 9.993, -5.689], [0.0, 1.997, -5.673], [-0.0, 6.046, -5.686], [0.0, 9.993, -5.689], [6.011, 10.018, -4.25], [6.011, 2.004, -4.25], [6.011, 6.011, -4.25], [2.004, 10.018, -4.25], [2.004, 2.004, -4.25], [2.004, 6.011, -4.25], [6.011, 12.022, -2.834], [6.011, 4.007, -2.834], [6.011, 8.014, -2.834], [2.004, 12.022, -2.834], [2.004, 4.007, -2.834], [2.004, 8.014, -2.834], [0.0, 8.014, -1.417], [0.0, 0.0, -1.417], [0.0, 4.007, -1.417], [4.007, 8.014, -1.417], [4.007, 0.0, -1.417], [4.007, 4.007, -1.417], [0.0, 10.018, 0.0], [0.0, 2.004, 0.0], [0.0, 6.011, 0.0], [4.007, 10.018, 0.0], [4.007, 2.004, 0.0], [4.007, 6.011, 0.0], [2.004, 6.011, 1.417], [2.004, 10.018, 1.417], [2.004, 2.004, 1.417], [6.011, 6.011, 1.417], [6.011, 10.018, 1.417], [6.011, 2.004, 1.417], [2.004, 8.014, 2.834], [2.004, 12.022, 2.834], [2.004, 4.007, 2.834], [6.011, 8.014, 2.834], [6.011, 12.022, 2.834], [6.011, 4.007, 2.834], [4.007, 4.007, 4.25], [4.007, 8.014, 4.25], [4.007, 0.0, 4.25], [0.0, 4.007, 4.25], [0.0, 8.014, 4.25], [0.0, 0.0, 4.25], [4.004, 6.014, 5.667], [4.006, 10.035, 5.693], [4.006, 1.982, 5.69], [-0.004, 6.014, 5.667], [-0.001, 10.035, 5.693], [-0.001, 1.982, 5.69], [6.008, 6.023, 7.054], [2.001, 6.023, 7.054], [6.01, 1.96, 7.085], [2.003, 1.96, 7.086], [6.01, 10.049, 7.09], [2.003, 10.049, 7.09], [6.001, 3.992, 8.443], [1.994, 3.992, 8.443], [6.004, 8.035, 8.479], [1.997, 8.035, 8.48], [5.998, 12.013, 8.634], [1.99, 12.013, 8.634], [7.995, 3.994, 9.798], [3.988, 3.994, 9.799], [3.993, 8.028, 9.847], [8.001, 8.028, 9.847], [7.998, 0.017, 10.035], [3.991, 0.017, 10.035], [4.208, 5.992, 11.209], [0.201, 5.992, 11.209], [8.005, 2.139, 11.438], [3.998, 2.139, 11.438], [8.0, 9.904, 11.5], [3.992, 9.904, 11.5], [7.999, 7.666, 13.245], [3.992, 7.666, 13.245], [1.993, 1.698, 13.273], [6.0, 1.698, 13.273], [5.999, 10.426, 13.347], [1.992, 10.426, 13.347], [-0.008, 4.402, 13.36], [3.999, 4.402, 13.36], [8.004, 11.96, 14.426], [3.997, 11.96, 14.426], [6.014, 5.92, 14.456], [2.007, 5.92, 14.456], [5.999, 8.277, 14.99], [1.992, 8.277, 14.99], [3.997, 2.228, 15.103], [-0.01, 2.228, 15.103], [6.003, 3.778, 16.164], [1.995, 3.778, 16.164], [-0.009, 9.786, 16.173], [3.998, 9.786, 16.173], [-0.004, 6.508, 16.322], [4.003, 6.508, 16.322], [1.994, 0.484, 16.347], [6.001, 0.484, 16.348], [1.997, 8.035, 17.45], [6.004, 8.035, 17.45], [3.999, 2.03, 17.488], [-0.008, 2.03, 17.488], [1.996, 10.348, 18.026], [6.003, 10.348, 18.026], [4.0, 4.364, 18.026], [-0.007, 4.364, 18.026], [1.997, 5.896, 19.178], [6.004, 5.896, 19.178], [4.0, 11.877, 19.158], [-0.007, 11.877, 19.158], [1.995, 2.611, 19.295], [6.003, 2.611, 19.295], [3.999, 8.595, 19.287], [-0.008, 8.595, 19.287], [1.996, 10.121, 20.436], [6.003, 10.121, 20.436], [4.0, 4.145, 20.432], [-0.008, 4.145, 20.432], [1.996, 0.432, 20.964], [6.003, 0.432, 20.964], [4.0, 6.462, 21.014], [-0.008, 6.462, 21.014]]}, "structure_relaxed_in_r2scan": {"lattice_angstrom": [[8.015, 0.0, 0.0], [0.0, 12.022, 0.0], [1.997, -5.518, 38.511]], "species": ["Sc", "Sc", "Sc", "Sc", "Sc", "Sc", "Sc", "Sc", "Si", "Si", "Si", "Si", "Si", "Si", "Si", "Si", "Sc", "Sc", "Sc", "Sc", "Sc", "Sc", "Sc", "Sc", "Se", "Se", "Se", "Se", "Se", "Se", "Zn", "Zn", "Zn", "Zn", "Zn", "Zn", "Se", "Se", "Se", "Se", "Se", "Se", "Zn", "Zn", "Zn", "Zn", "Zn", "Zn", "Se", "Se", "Se", "Se", "Se", "Se", "Zn", "Zn", "Zn", "Zn", "Zn", "Zn", "Se", "Se", "Se", "Se", "Se", "Se", "Zn", "Zn", "Zn", "Zn", "Zn", "Zn", "Se", "Se", "Se", "Se", "Se", "Se", "Zn", "Zn", "Zn", "Zn", "Zn", "Zn", "Se", "Se", "Se", "Se", "Se", "Se", "Zn", "Zn", "Zn", "Zn", "Zn", "Zn", "Se", "Se", "Se", "Se", "Se", "Se", "Zn", "Zn", "Zn", "Zn", "Zn", "Zn", "Se", "Se", "Se", "Se", "Se", "Se", "Zn", "Zn", "Zn", "Zn", "Zn", "Zn", "Se", "Se", "Se", "Se", "Se", "Se", "Sc", "Sc", "Sc", "Sc", "Sc", "Sc", "Sc", "Sc", "Si", "Si", "Si", "Si", "Si", "Si", "Si", "Si", "Sc", "Sc", "Sc", "Sc", "Sc", "Sc", "Sc", "Sc", "Si", "Si", "Si", "Si", "Si", "Si", "Si", "Si", "Sc", "Sc", "Sc", "Sc", "Sc", "Sc", "Sc", "Sc", "Si", "Si", "Si", "Si", "Si", "Si", "Si", "Si"], "cartesian_positions_angstrom": [[2.003, 7.541, -16.395], [6.011, 7.541, -16.395], [8.014, 1.512, -16.277], [4.007, 1.512, -16.277], [8.014, 10.288, -16.219], [4.007, 10.288, -16.219], [2.003, 4.268, -16.173], [6.011, 4.268, -16.173], [4.007, 5.815, -15.117], [8.014, 5.815, -15.117], [2.004, 11.773, -14.99], [6.011, 11.773, -14.99], [4.007, 8.128, -14.501], [8.014, 8.128, -14.501], [2.004, 2.095, -14.396], [6.011, 2.095, -14.396], [6.011, 9.6, -13.396], [2.004, 9.6, -13.396], [8.015, 3.653, -13.364], [4.008, 3.653, -13.364], [6.011, 6.397, -13.328], [2.003, 6.397, -13.328], [4.007, 0.381, -13.237], [8.015, 0.381, -13.237], [4.007, 10.257, -11.466], [-0.0, 10.257, -11.466], [4.007, 5.785, -11.417], [-0.0, 5.785, -11.417], [4.01, 2.061, -11.178], [0.003, 2.061, -11.178], [2.003, 10.095, -9.955], [6.011, 10.095, -9.955], [2.004, 5.926, -9.914], [6.011, 5.926, -9.914], [2.007, 2.017, -9.863], [6.014, 2.017, -9.863], [2.004, 8.022, -8.612], [6.011, 8.022, -8.612], [2.005, 12.015, -8.456], [6.012, 12.015, -8.456], [6.012, 4.012, -8.42], [2.005, 4.012, -8.42], [4.007, 8.02, -7.155], [8.015, 8.02, -7.155], [4.008, 12.004, -7.066], [0.001, 12.004, -7.066], [4.009, 4.025, -7.041], [0.001, 4.025, -7.041], [4.007, 1.998, -5.652], [4.007, 6.051, -5.668], [4.007, 9.989, -5.672], [0.0, 1.998, -5.652], [0.0, 6.051, -5.668], [0.0, 9.989, -5.672], [6.011, 10.018, -4.25], [6.011, 2.004, -4.25], [6.011, 6.011, -4.25], [2.004, 10.018, -4.25], [2.004, 2.004, -4.25], [2.004, 6.011, -4.25], [6.011, 12.022, -2.834], [6.011, 4.007, -2.834], [6.011, 8.014, -2.834], [2.004, 12.022, -2.834], [2.004, 4.007, -2.834], [2.004, 8.014, -2.834], [0.0, 8.014, -1.417], [0.0, 0.0, -1.417], [0.0, 4.007, -1.417], [4.007, 8.014, -1.417], [4.007, 0.0, -1.417], [4.007, 4.007, -1.417], [0.0, 10.018, 0.0], [0.0, 2.004, 0.0], [0.0, 6.011, 0.0], [4.007, 10.018, 0.0], [4.007, 2.004, 0.0], [4.007, 6.011, 0.0], [2.004, 6.011, 1.417], [2.004, 10.018, 1.417], [2.004, 2.004, 1.417], [6.011, 6.011, 1.417], [6.011, 10.018, 1.417], [6.011, 2.004, 1.417], [2.004, 8.014, 2.834], [2.004, 12.022, 2.834], [2.004, 4.007, 2.834], [6.011, 8.014, 2.834], [6.011, 12.022, 2.834], [6.011, 4.007, 2.834], [4.007, 4.007, 4.25], [4.007, 8.014, 4.25], [4.007, 0.0, 4.25], [0.0, 4.007, 4.25], [0.0, 8.014, 4.25], [0.0, 0.0, 4.25], [4.003, 6.014, 5.652], [4.008, 10.031, 5.67], [4.006, 1.984, 5.666], [-0.004, 6.014, 5.652], [0.001, 10.031, 5.67], [-0.001, 1.984, 5.666], [6.006, 6.017, 7.069], [1.999, 6.017, 7.07], [6.01, 1.959, 7.087], [2.003, 1.959, 7.087], [6.012, 10.038, 7.093], [2.005, 10.038, 7.093], [5.99, 3.983, 8.425], [1.983, 3.983, 8.425], [6.001, 8.03, 8.464], [1.994, 8.03, 8.464], [6.002, 12.008, 8.581], [1.995, 12.008, 8.581], [7.98, 3.977, 9.818], [3.973, 3.977, 9.818], [3.987, 8.017, 9.873], [7.995, 8.017, 9.873], [8.004, -0.009, 10.023], [3.997, -0.009, 10.023], [4.208, 5.971, 11.163], [0.201, 5.971, 11.163], [8.001, 2.094, 11.392], [3.994, 2.094, 11.392], [8.001, 9.915, 11.463], [3.994, 9.915, 11.463], [8.006, 7.621, 13.253], [3.998, 7.621, 13.253], [1.994, 1.678, 13.278], [6.001, 1.678, 13.278], [6.001, 10.418, 13.358], [1.994, 10.418, 13.358], [-0.003, 4.43, 13.396], [4.004, 4.43, 13.396], [8.006, 11.936, 14.443], [3.998, 11.936, 14.443], [6.011, 5.938, 14.437], [2.004, 5.938, 14.437], [6.004, 8.282, 14.992], [1.997, 8.282, 14.992], [3.999, 2.224, 15.088], [-0.008, 2.224, 15.088], [6.004, 3.76, 16.165], [1.996, 3.76, 16.165], [-0.007, 9.779, 16.199], [4.0, 9.779, 16.199], [-0.004, 6.529, 16.292], [4.004, 6.529, 16.292], [1.996, 0.488, 16.354], [6.003, 0.488, 16.354], [1.998, 8.04, 17.485], [6.005, 8.04, 17.485], [3.999, 2.032, 17.5], [-0.008, 2.032, 17.5], [1.997, 10.359, 18.051], [6.004, 10.359, 18.051], [4.0, 4.376, 18.017], [-0.007, 4.376, 18.017], [1.997, 5.907, 19.195], [6.004, 5.907, 19.195], [4.0, 11.883, 19.197], [-0.007, 11.883, 19.197], [1.996, 2.645, 19.289], [6.004, 2.645, 19.289], [4.001, 8.631, 19.305], [-0.006, 8.631, 19.305], [1.997, 10.153, 20.479], [6.004, 10.153, 20.479], [4.0, 4.179, 20.44], [-0.007, 4.179, 20.44], [1.996, 0.472, 20.987], [6.003, 0.472, 20.987], [4.0, 6.504, 21.019], [-0.007, 6.504, 21.019]]}}], "notes_on_the_results": {"notes": ["in cells 1, 2 and 3 the two interfaces together are rich in the semiconductor's anions, as the search could choose among a face's endings and add atoms; a real contact with fewer to draw on could have another barrier", "in 2 of its 3 cells the two crystals have mixed, so the interface isn't abrupt: the barrier there is that of the mixed layer found, and not of the contact's own crystal and face, and the interface energy includes the heat of that reaction, as far as this thin cell and short search let it go", "the search could add or remove atoms at the chemical potentials given, as if from a reservoir, and the interface energy includes what that gained; had the two crystals been their only source, with pure elements left over, the same cells would give 0.84 J/m², or less if those elements reacted in turn", "the calculated gap is 0.2 to 0.4 eV narrower than the measured one"]}, "run_times": ["structure search with the learned potential PET-MAD, 5 runs (112 to 178 atoms): 542 to 950 s each on 16 vCPUs (AMD EPYC).", "r²SCAN relaxation in our DFT code, 3 runs (112 to 176 atoms): 70 to 253 s each on 16 vCPUs (AMD EPYC).", "r²SCAN single point in our DFT code (176 atoms): 1,012 s on 60 vCPUs (AMD EPYC).", "r²SCAN single point in our DFT code (112 atoms): 95 s on 16 vCPUs (AMD EPYC).", "r²SCAN single point in our DFT code (174 atoms): 78 s on 60 vCPUs (AMD EPYC)."]}